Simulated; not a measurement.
{"series": "Ir adatoms on α-quartz SiO₂(0001), with different endings", "what_changes": "the surface's ending", "about": "These values are gathered from the members' own records, and the series may have further members that aren't given here. A pair of members is compared in the methods that have both. The methods disagree on it if two put it in opposite orders, each by more than any stated margin, and it's otherwise too close to tell if one is within that margin. Signs are counted likewise. A percentage is null where the mean size is within the margin. Agreement between methods doesn't show that they're right.", "quantities": [{"quantity": "adsorption energy, in eV", "methods_and_checks": ["Plane-wave PAW in the DFT code. Sites and paths were searched on a learned potential that was corrected to each member's first method, and were converged in every semilocal one, while any hybrid's values are single points. An adsorption energy is from the clean slab and the free atom, and is negative where the atom binds. Against 26 measured adsorption energies of metal atoms, nearly all on metals, r²SCAN+rVV10's median error is 26% (0.53 eV; always guessing the measured median gives 15%), and it binds too strongly in 21. That misses our mark of 10%."], "members": [{"member": "bare α-quartz SiO₂(0001), closed by siloxane bridges", "note": "Its own record lists a doubt.", "r²SCAN+rVV10": -0.986, "rev-vdW-DF2": -1.141, "PBEsol": -1.843, "HSE06+D3(BJ)": -0.76}, {"member": "α-quartz SiO₂(0001) with 9.7 geminal silanols per nm²", "note": "Its own record lists a doubt, and the adatom is only metastable on the surface. A rearranged structure has an adsorption energy of -3.32 eV in r²SCAN+rVV10. Its lowest site has opened a bond of the surface's caps.", "r²SCAN+rVV10": -3.162, "rev-vdW-DF2": -3.291, "PBEsol": -3.819, "HSE06+D3(BJ)": -2.751}], "agreement": {"margin": 0.02, "all methods": {"on_each_member's_sign": {"agree": 2, "disagree": 0}, "on_each_pair's_order": {"agree": 1, "disagree": 0}}, "rev-vdW-DF2 against r²SCAN+rVV10": {"on_each_member's_sign": {"agree": 2, "disagree": 0}, "on_each_pair's_order": {"agree": 1, "disagree": 0}, "mean_difference": -0.142, "mean_absolute_difference_as_percent_of_the_mean_size": 6.8, "mean_absolute_difference_in_changes_between_members_as_percent_of_their_mean_size": 1.2}, "PBEsol against r²SCAN+rVV10": {"on_each_member's_sign": {"agree": 2, "disagree": 0}, "on_each_pair's_order": {"agree": 1, "disagree": 0}, "mean_difference": -0.757, "mean_absolute_difference_as_percent_of_the_mean_size": 36.5, "mean_absolute_difference_in_changes_between_members_as_percent_of_their_mean_size": 9.2}, "HSE06+D3(BJ) against r²SCAN+rVV10": {"on_each_member's_sign": {"agree": 2, "disagree": 0}, "on_each_pair's_order": {"agree": 1, "disagree": 0}, "mean_difference": 0.319, "mean_absolute_difference_as_percent_of_the_mean_size": 15.4, "mean_absolute_difference_in_changes_between_members_as_percent_of_their_mean_size": 8.5}}}]}